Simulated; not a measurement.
{"formula": "SrCa4S5", "space_group": "C2/m", "property": "orbital make-up of the electronic states", "method": {"name": "r²SCAN, with Löwdin's projections of the states", "program": "our DFT code", "known_error": "In our tests on 61 crystals, our DFT code and VASP agreed within 0.05 eV on a centre and 1 point on a share nine times in ten, but another choice of orbitals often changes a share by 10 to 60% of itself, and typically moves a centre by 0.1 eV, or by 0.3 for an early metal's d and 0.7 for a metal's p."}, "notes": ["Our DFT code projects the states on free atoms' orbitals, made orthogonal by Löwdin's method, and our own script averages over energy, so counts and shares are approximate.", "A shell's centre is the mean energy of the middle 80% of its filled states, over all its element's atoms, and its marks are the means around their 10% and 90% points. Its count includes its share of the bonds, so a formally empty shell has one too.", "Energies are from the valence-band top, and states are counted down to −17 eV. A shell may have gaps between its marks, so its centre is a mean and needn't be a level. Weight in a distant band can pull a mark far out, and the centre too.", "The shares of the highest filled and the lowest empty state are means over any states that are degenerate with them. Those within 0.3 eV can differ, since a flatter band nearby can outweigh that state.", "The rest of the states lies in shells that aren't named, such as most elements' outer s, or in no orbital, as between the atoms. Most metals' empty p shells aren't projected on, so their neighbours' counts and shares take in part of that weight.", "The empty d shells of Sr and Ca are projected on for the shares, and not for the counts.", "The d shells of Sr and Ca are wide enough to take in part of the neighbours' states, so their weight in the filled states can be too high.", "The remaining notes are on the crystal's structure and ground state.", "The gap in r²SCAN is typically 20 to 30% too narrow, by our tests."], "structure": {"cell": {"a": 13.527, "b": 4.077, "c": 9.996, "beta": 119.49}, "sites": [["Sr", "2a", 0, 0, 0], ["Ca", "4i", 0.2001, 0, 0.7967], ["Ca", "4i", 0.4008, 0, 0.5986], ["S", "2c", 0, 0, 0.5], ["S", "4i", 0.203, 0, 0.3069], ["S", "4i", 0.3954, 0, 0.1051]], "relaxed_in": "r²SCAN", "starting_structure": "a calculated one from the Alexandria database"}, "values": {"filled_shells": {"S 3p": {"electrons_per_atom": 5.5, "centre_eV": -1.34, "lower_mark_eV": -2.3, "upper_mark_eV": -0.6}}, "shares_within_0.3_eV_of_the_valence_band_top_percent": {"S 3p": 94, "Ca 3d": 3, "Sr 4d": 1, "the rest": 1}, "shares_within_0.3_eV_of_the_conduction_band_bottom_percent": {"Ca 3d": 71, "Sr 4d": 22, "S 3p": 2, "the rest": 5}, "shares_of_the_highest_filled_state_percent": {"S 3p": 99, "the rest": 1}, "shares_of_the_lowest_empty_state_percent": {"Ca 3d": 71, "Sr 4d": 24, "the rest": 5}}, "ground_state": {"method": "r²SCAN", "program": "our DFT code", "energy_above_hull_meV_per_atom": 11, "magnetic_order": "none"}, "run_times": {"this_property": ["Our DFT code, r²SCAN single point with density of states, 2 runs (10 atoms, 7×7×7 k-mesh, 15×15×15 k-mesh for the density of states): 52 to 80 s each on 16 vCPUs (AMD EPYC).", "Of these, the runs added for the analysis of the shells (methods run: r²SCAN) used 14 vCPU-minutes.", "Of these, the runs added for the analysis of the band edges (methods run: r²SCAN) used 21 vCPU-minutes.", "A calculation may also rest on runs that weren't added for it."]}}